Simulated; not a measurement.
{"formula": "Ti4Mo2C3Sb3", "space_group": "C2/c", "property": "relaxed structure and formation energy", "method": {"name": "r²SCAN", "program": "dft", "known_error": "On compounds other than oxides and halides in our tests, it missed measured formation enthalpies by 0.06 eV per atom and volumes by 1.6% on average. Its competing phases and elements may have used any of our builds. Put on one zero, their energies agreed within 0.13 meV per atom in nine of ten, but about one magnetic run in fifty ended in another state."}, "notes": ["A learned potential took the relaxation's first steps, and DFT finished it. No distortion of lower symmetry was looked for, except any that an order of spins or orbitals brings, so the crystal may be unstable against one.", "The values with spin–orbit coupling rest on a further run, with no atom moved. All the others leave it out.", "The hull is built from a list of measured and predicted phases of these elements, in the same method. Most of those were relaxed by a learned potential and then loosely by DFT, which in a few left the potential's cell as it was.", "In our tests the cohesive energies of 22 transition metals missed by 0.4 eV per atom on average, and a compound carries its elements' errors in proportion.", "The states at the Fermi level are averaged over about 0.1 eV.", "A label such as Ti1 counts that element's sites, in the structure's order.", "Our list of phases has no other structure of this formula, so none was compared."], "values": {"formation_energy_eV_per_atom": -0.54, "energy_above_hull_meV_per_atom": 57, "cohesive_energy_eV_per_atom": 5.58, "band_gap_eV": 0.0, "states_at_fermi_level_per_eV_per_atom": 0.45, "unenhanced_sommerfeld_coefficient_mJ_per_K2_per_mol_of_atoms": 1.06, "density_g_per_cm3": 7.31, "volume_Å3_per_atom": 14.86, "magnetic_order": "none", "formation_energy_with_spin_orbit_eV_per_atom": -0.539, "band_gap_with_spin_orbit_eV": 0.0, "states_at_fermi_level_with_spin_orbit_per_eV_per_atom": 0.45, "dimensions_of_bonding": 3, "is_polar": false, "nearest_neighbours_Å": {"Mo–C": 2.11, "Ti–C": 2.14, "Ti–Sb": 2.83}, "neighbours": {"Ti1 and Ti2": "3 C at 2.14 to 2.18 Å, 4 Mo (1 at 2.78 and 3 at 3.27 to 3.31 Å), 3 Sb at 2.83 to 2.86 Å and 5 Ti (2 at 2.86 to 2.87 and 3 at 3.28 to 3.29 Å)", "Mo": "3 C (1 at 2.11 and 2 at 2.17 Å), 1 Mo at 2.74 Å, 8 Ti (2 at 2.78 and 6 at 3.27 to 3.31 Å) and 3 Sb (1 at 2.87, 1 at 2.88 and 1 at 2.92 Å)", "C1": "2 Mo at 2.11 Å and 4 Ti at 2.18 Å [CMo₂Ti₄ octahedron, angles 81 to 99°]", "C2": "4 Ti (1 at 2.14, 1 at 2.15 and 2 at 2.18 Å) and 2 Mo at 2.17 Å [CTi₄Mo₂ octahedron, angles 78 to 99°]", "Sb1 and Sb2": "4 Ti at 2.83 to 2.86 Å, 2 Mo at 2.87 to 2.92 Å and 6 Sb at 3.22 to 3.32 Å"}, "lowest_mixture_of_other_formulas": [{"formula": "TiC", "space_group": "Fm-3m", "share_of_atoms": 0.5, "formation_energy_eV_per_atom": -0.98, "structure_is_from": "the Materials Project"}, {"formula": "TiMoSb4", "space_group": "Cm", "share_of_atoms": 0.25, "formation_energy_eV_per_atom": -0.218, "structure_is_by_analogy": true}, {"formula": "TiSb2", "space_group": "I4/mcm", "share_of_atoms": 0.125, "formation_energy_eV_per_atom": -0.417, "structure_is_from": "the Materials Project"}, {"formula": "Mo", "share_of_atoms": 0.125}], "energy_above_that_mixture_meV_per_atom": 57}, "structure": {"cell": {"a": 9.842, "b": 5.696, "c": 13.133, "beta": 104.37}, "sites": [["Ti", "8f", 0.1112, 0.0832, 0.0845], ["Ti", "8f", 0.2218, 0.0836, 0.4155], ["Mo", "8f", 0.0599, 0.4147, 0.9237], ["C", "4c", 0.25, 0.25, 0], ["C", "8f", 0.0853, 0.2436, 0.4998], ["Sb", "4e", 0, 0.909, 0.25], ["Sb", "8f", 0.1642, 0.4193, 0.2514]], "relaxed_in": "r²SCAN", "before_relaxation": {"source": "a calculated one from the Open Quantum Materials Database", "space_group": "C2/c", "cell": {"a": 9.846, "b": 5.689, "c": 13.243, "beta": 104.21}, "sites": [["Ti", "8f", 0.111, 0.0816, 0.084], ["Ti", "8f", 0.2213, 0.0848, 0.4161], ["Mo", "8f", 0.0609, 0.4137, 0.9232], ["C", "4c", 0.25, 0.25, 0], ["C", "8f", 0.0844, 0.2463, 0.4998], ["Sb", "4e", 0, 0.9111, 0.25], ["Sb", "8f", 0.1646, 0.4198, 0.2512]]}}, "notes_on_the_results": {"notes": ["Through its 3 C, each Ti shares edges with 2 Ti and 1 Mo, and corners with 5 Ti (Ti–C–Ti 98 to 180°) and 4 Mo. Through its 3 C, Mo shares edges with 2 Ti and 1 Mo, and corners with 8 Ti and 1 Mo (Mo–C–Mo 180°). That count leaves out Sb.", "The formation energy is relative to ω-Ti (lower in r²SCAN than its usual form), bcc Mo, graphite and rhombohedral Sb.", "No lower state came from starting with parallel or opposed spins."]}, "run_times": {"relaxation_and_ground_state": ["The learned potential PET-MAD, first guess at the structure, which DFT may not use (24 atoms): 16 s on 4 vCPUs (AMD EPYC).", "r²SCAN single point, 12 runs: from 11 s (24 atoms, 108 k-points, light settings) to 2.0 min (48 atoms, 54 k-points, spin-polarised, light settings) on 16 vCPUs, summing to 7.9 min.", "r²SCAN relaxation, 2 runs (24 atoms): 31 s (120 k-points, 6 steps) and 50 s (240 k-points, 5 steps) on 16 vCPUs (Intel Xeon).", "r²SCAN single point with band energies (24 atoms, 144 k-points, bands at 183 k-points): 52 s on 16 vCPUs (Intel Xeon).", "r²SCAN single point with density of states (24 atoms, 50 k-points, 400-point k-mesh for the density of states): 27 s on 16 vCPUs (Intel Xeon).", "r²SCAN+SOC single point with density of states (24 atoms, 50 k-points, 400-point k-mesh for the density of states): 1.7 min on 16 vCPUs (Intel Xeon).", "Together these used 3.3 vCPU-hours."]}}